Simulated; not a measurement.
{"formula": "ScPaGeO6", "space_group": "P-31c", "property": "spin–orbit splittings at the band edges", "method": {"name": "r²SCAN with spin–orbit coupling", "program": "dft", "known_error": "In our tests on 11 semiconductors with no atom heavier than tellurium, r²SCAN's split-off energies were typically 5% under the measured ones (in Carrier and Wei, arXiv:cond-mat/0403409), while its gaps are usually too narrow, and its spin splittings have had only one test against measurement (Sakano et al., arXiv:1205.3005)."}, "notes": ["The bands, and so the gap, were made self-consistent with spin–orbit coupling, with no atom moved.", "The crystal has an inversion, which with time reversal keeps every level twofold, so no band's spins are split.", "Coordinates of k are in the reciprocal axes of the conventional cell.", "The remaining notes are on the crystal's structure and ground state.", "Few compounds of Pa have been made, so a missing competing phase is likelier than usual.", "Where empty 5f levels set the gap, that in r²SCAN can be far narrower than a hybrid functional's, and we haven't tested it against measurement.", "With spin–orbit coupling a gap in r²SCAN is usually too narrow, so it needn't be nearer the real one than the gap without."], "values": {"r²SCAN_gap_without_the_coupling_eV": 3.24, "r²SCAN_gap_with_the_coupling_eV": 3.1, "valence_top_at": "near k = (0.16, 0.02, 0.01)", "conduction_bottom_at": "near k = (0.67, −0.33, 0.17)", "valence_spin_splitting_meV": 0, "valence_spin_splitting_coefficient_α_eV_Å": 0, "conduction_spin_splitting_meV": 0, "conduction_spin_splitting_coefficient_α_eV_Å": 0}, "structure": {"cell": {"a": 5.135, "c": 9.487}, "sites": [["Sc", "2c", "1/3", "2/3", 0.25], ["Pa", "2b", 0, 0, 0], ["Ge", "2d", "2/3", "1/3", 0.25], ["O", "12i", 0.0285, 0.361, 0.6361]], "relaxed_in": "r²SCAN", "starting_structure": "a calculated one from the Alexandria database"}, "ground_state": {"method": "r²SCAN", "program": "dft", "energy_above_hull_meV_per_atom": 75, "magnetic_order": "none"}, "notes_on_the_results": {"notes": ["Without the coupling, neither edge is a threefold level that lies clear of the other bands, so no split-off energy is given."]}, "run_times": {"this_property": ["r²SCAN+SOC single point with band energies (18 atoms, 48 k-points, with a search for the band edges over many further k-points): 19 s on 16 vCPUs (Intel Xeon)."]}}